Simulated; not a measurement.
{"formula": "AgInGeS4", "space_group": "I-4", "property": "electronic permittivity and Born charges", "method": {"name": "HSE06 perturbation theory, with the ions held, on the structure from r²SCAN+rVV10", "program": "dft", "known_error": "In our tests of HSE06 on 19 crystals without moments, the electronic permittivity was typically 2% from the measured one, and at worst 35% too low."}, "notes": ["The indices and the reflectance, at normal incidence, hold well below the gap and above the vibrations, and the polarisability is by Clausius and Mossotti's relation. A single permittivity is a mean over directions, and the single index and the reflectance follow from the mean electronic permittivity. The principal indices are listed lowest first, and the birefringence is their spread.", "Tensors have x along a and y in the plane of a and b, and a Born tensor is that of the atom at its site's listed position, with a row for each direction of the field.", "The structure's stability wasn't tested in HSE06.", "The remaining notes are on the crystal's structure and ground state.", "r²SCAN+rVV10 puts Cu's and Ag's filled d levels too high, so such a compound's gap is typically 0.6 to 1.1 eV too narrow, and can close."], "structure": {"cell": {"a": 5.84, "c": 9.918}, "sites": [["Ag", "2a", 0, 0, 0], ["In", "2b", 0, 0, 0.5], ["Ge", "2c", 0, 0.5, 0.25], ["S", "8g", 0.232, 0.2601, 0.3579]], "relaxed_in": "r²SCAN+rVV10", "starting_structure": "a calculated one from the Alexandria database"}, "values": {"electronic_permittivity": 5.38, "refractive_index": 2.32, "principal_refractive_indices": [2.317, 2.32, 2.32], "birefringence": 0.003, "reflectance_below_the_gap": 0.158, "electronic_polarisability_Å3_per_formula_unit": 24.0, "electronic_permittivity_tensor": [[5.38, 0, 0], [0, 5.38, 0], [0, 0, 5.37]], "born_charges_e": [{"site": "Ag", "mean": 1.02, "tensor": [[1.08, 0.03, 0], [-0.03, 1.08, 0], [0, 0, 0.9]]}, {"site": "In", "mean": 2.98, "tensor": [[2.95, -0.65, 0], [0.65, 2.95, 0], [0, 0, 3.03]]}, {"site": "Ge", "mean": 2.9, "tensor": [[2.81, 0.47, 0], [-0.47, 2.81, 0], [0, 0, 3.09]]}, {"site": "S", "mean": -1.73, "tensor": [[-1.45, 0, -0.15], [-0.07, -1.97, 0.73], [-0.34, 0.8, -1.75]]}]}, "ground_state": {"method": "r²SCAN+rVV10", "program": "dft", "energy_above_hull_meV_per_atom": 4, "magnetic_order": "none"}, "run_times": {"this_property": ["HSE06 single point (7 atoms, 3×3×3 k-mesh): 14 s on 16 vCPUs (Intel Xeon).", "HSE06 DFPT permittivity and Born charges with their ground state (7 atoms, 3×3×3 k-mesh, further k-points of its own for the field's response): 43 s on 16 vCPUs (AMD EPYC).", "Together these used 15 vCPU-minutes."]}}